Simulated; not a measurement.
{"formula": "RbNbBr6", "space_group": "F-43m", "property": "relaxed structure and formation energy", "method": {"name": "r²SCAN+rVV10", "program": "dft"}, "notes": ["A learned potential took the relaxation's first steps, and DFT finished it. No distortion of lower symmetry was looked for, except any that an order of spins or orbitals brings, so the crystal may be unstable against one.", "The hull is built from a list of measured and predicted phases of these elements, in the same method. Most of those were relaxed by a learned potential and then loosely by DFT, which in a few left the potential's cell as it was.", "In our tests the cohesive energies of 22 transition metals missed by 0.4 eV per atom on average, and a compound carries its elements' errors in proportion.", "The formation energy is relative to bcc Rb, bcc Nb and solid Br₂.", "The gap of a halide in r²SCAN+rVV10 is typically 25 to 35% too narrow, by our tests."], "values": {"formation_energy_eV_per_atom": -1.263, "energy_above_hull_meV_per_atom": 30, "cohesive_energy_eV_per_atom": 3.32, "band_gap_eV": 1.53, "gap_is_direct": false, "least_direct_gap_eV": 1.55, "density_g_per_cm3": 3.87, "volume_Å3_per_atom": 35.28, "magnetic_order": "none", "dimensions_of_bonding": 3, "is_polar": false, "nearest_neighbours_Å": {"Nb–Br": 2.53, "Rb–Br": 3.68}, "neighbours": {"Rb": "12 Br at 3.68 Å [RbBr₁₂ cuboctahedron]", "Nb": "6 Br at 2.53 Å [NbBr₆ octahedron]", "Br": "1 Nb at 2.53 Å and 2 Rb at 3.68 Å"}, "lowest_mixture_of_other_formulas": [{"formula": "RbNb2Br11", "space_group": "P-1", "share_of_atoms": 0.875, "formation_energy_eV_per_atom": -1.167, "structure_is_by_analogy": true}, {"formula": "RbBr", "space_group": "Pm-3m", "share_of_atoms": 0.125, "formation_energy_eV_per_atom": -1.985, "structure_is_from": "the Materials Project"}], "energy_above_that_mixture_meV_per_atom": 6}, "structure": {"cell": {"a": 10.413}, "sites": [["Rb", "4a", 0, 0, 0], ["Nb", "4c", 0.25, 0.25, 0.25], ["Br", "24g", 0.0073, 0.25, 0.25]], "relaxed_in": "r²SCAN+rVV10", "before_relaxation": {"source": "a calculated one, made by putting other elements into a structure from the Materials Project or the Crystallography Open Database and relaxing it with the learned potential PET-OMat", "space_group": "F-43m", "cell": {"a": 10.929}, "sites": [["Rb", "4a", 0, 0, 0], ["Nb", "4c", 0.25, 0.25, 0.25], ["Br", "24g", 0.0165, 0.25, 0.25]]}}, "notes_on_the_results": {"notes": ["The crystal lies 30 meV per atom above another structure of this formula, one built by analogy with a form of RbNbCl₆, in space group C2/c. That structure has a formation energy of −1.293 eV per atom and 31.2 Å³ per atom, and is listed with 16 atoms in its primitive cell. On its own mesh of k-points, that structure's gap is 1.6 eV in r²SCAN+rVV10.", "The RbBr in the mixture lies 3 meV per atom below its usual form, which is in space group Fm-3m (COD 9009737).", "No moments survive from a start with parallel spins.", "The band gap is indirect, from Γ to X. The least direct gap lies at X."], "on_the_method": {"known_error": "On compounds with a large volume per atom in our tests, it missed measured formation enthalpies by 0.06 eV per atom and volumes by 1.7% on average. Its competing phases and elements may have used any of our builds. Put on one zero, their energies agreed within 0.13 meV per atom in nine of ten, but about one magnetic run in fifty ended in another state."}}, "run_times": {"relaxation_and_ground_state": ["r²SCAN+rVV10 single point (8 atoms, 3×3×3 k-mesh, spin-polarised): 6 s on 4 vCPUs (Intel Xeon 6975P-C).", "r²SCAN+rVV10 relaxation, 2 runs (8 atoms, 5 steps): 10 s (3×3×3 k-mesh) and 10 s (5×5×5 k-mesh) on 4 vCPUs.", "r²SCAN+rVV10 single point with band energies, 2 runs (8 atoms, 3×3×3 k-mesh): 5 s (bands at 21 k-points) and 5 s (bands at 6 k-points) on 4 vCPUs (Intel Xeon 6975P-C).", "Together these used 2.4 vCPU-minutes."]}}